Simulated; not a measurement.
{"formula": "Hf3V2Ga6", "space_group": "Pmmn", "property": "electric field gradients and quadrupole couplings", "method": {"name": "r²SCAN", "program": "dft", "known_error": "In our tests on 74 crystals, none a known magnet or with a U, 83 quadrupole couplings lay typically 10% from the measured ones, but small ones can be far off, and in four salts with nearly degenerate d orbitals Fe's Mössbauer splittings were mostly 1.6 to 3 times too large."}, "notes": ["The gradients are for atoms at rest. Vzz is the tensor's principal value of largest size. A coupling is the size of eQVzz/h, for the isotope's tabulated quadrupole moment Q (Stone, IAEA, INDC(NDS)-0833, 2021). A site's number counts its element's sites in the structure's order.", "Spin–orbit coupling is left out, which can move the gradients at and beside Hf. In our tests it moved some heavy elements' by next to nothing, and Bi's in Bi₂Se₃ by over half.", "The gradients are those of the magnetic state, whose order, uneven filling of the orbitals or slight distortion can give a site a gradient or an asymmetry that the structure's symmetry forbids. Where it makes a site's atoms differ, the largest is given. An NQR line leaves out the hyperfine field of that order, which would split it."], "caution": "Some of these results are doubtful; see the notes after them.", "values": {"sites": {"Hf1": {"Vzz_1e21_V_per_m2": 9.36, "asymmetry": 0.39, "isotope": "177Hf", "quadrupole_coupling_size_MHz": 762, "highest_NQR_line_MHz": 161}, "Hf2": {"Vzz_1e21_V_per_m2": 11.1, "asymmetry": 0.23, "isotope": "177Hf", "quadrupole_coupling_size_MHz": 908, "highest_NQR_line_MHz": 193}, "V": {"Vzz_1e21_V_per_m2": 4.59, "asymmetry": 0.67, "isotope": "51V", "quadrupole_coupling_size_MHz": 5.77, "highest_NQR_line_MHz": 1.18}, "Ga1": {"Vzz_1e21_V_per_m2": 11.1, "asymmetry": 0.91, "Vzz_axis": "along a", "isotope": "69Ga", "quadrupole_coupling_size_MHz": 45.8, "highest_NQR_line_MHz": 25.9}, "Ga2": {"Vzz_1e21_V_per_m2": 10.7, "asymmetry": 0.89, "Vzz_axis": "along c", "isotope": "69Ga", "quadrupole_coupling_size_MHz": 44.2, "highest_NQR_line_MHz": 24.9}, "Ga3": {"Vzz_1e21_V_per_m2": 9.31, "asymmetry": 0.28, "Vzz_axis": "at 87° to its shortest bond (to V)", "isotope": "69Ga", "quadrupole_coupling_size_MHz": 38.5, "highest_NQR_line_MHz": 19.5}, "Ga4": {"Vzz_1e21_V_per_m2": -4.51, "asymmetry": 0.76, "Vzz_axis": "along b", "isotope": "69Ga", "quadrupole_coupling_size_MHz": 18.7, "highest_NQR_line_MHz": 10.2}}}, "structure": {"origin_choice": 2, "cell": {"a": 5.391, "b": 8.807, "c": 7.739}, "sites": [["Hf", "2a", 0.25, 0.25, 0.224], ["Hf", "4e", 0.25, 0.5295, 0.6492], ["V", "4c", 0, 0, 0], ["Ga", "2a", 0.25, 0.25, 0.8675], ["Ga", "2b", 0.25, 0.75, 0.9286], ["Ga", "4e", 0.25, 0.559, 0.275], ["Ga", "4f", 0.0098, 0.25, 0.544]], "relaxed_in": "r²SCAN", "starting_structure": "a calculated one from the Materials Project"}, "ground_state": {"method": "r²SCAN", "program": "dft", "energy_above_hull_meV_per_atom": 6, "magnetic_order": "antiferromagnetic"}, "notes_on_the_results": {"notes": ["By Löwdin's projections, Ga1's p orbital along the axis of Vzz holds 0.59 electrons, and the two across it 0.86 each on average; Ga2's p orbital along the axis of Vzz holds 0.69 electrons, and the two across it 0.91 each on average; Ga3's p orbital along the axis of Vzz holds 0.67 electrons, and the two across it 0.86 each on average. These counts move charge from anions to cations, so they compare only between sites with like neighbours, and to about 0.03 electron. In our tests such counts followed large changes of a gradient, but not always those of about 10%.", "At Hf1, Hf2 and V, a coarser mesh of k-points may change the gradient by up to a quarter, or by 0.04 × 10²¹ V/m² where it is small.", "Where the asymmetry is near 1, Vzz's sign and axis say little.", "The remaining notes are on the crystal's structure and ground state.", "Only some starts reach its moments, and DFT often gives such a metal moments that the real one lacks, so this one's may not be real."]}, "run_times": {"this_property": ["r²SCAN single point with electric field gradients, 2 runs (22 atoms, spin-polarised): 2.0 min (240 k-points) and 5.3 min (540 k-points) on 16 vCPUs (AMD EPYC).", "r²SCAN single point (22 atoms, 240 k-points, spin-polarised): 3.3 min on 16 vCPUs (AMD EPYC).", "Together these used 2.8 vCPU-hours."]}}